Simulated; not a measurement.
{"material": "amorphous Mg₇₀Cu₂₁Au₉", "nominal_atomic_percent": {"Au": 9.0, "Cu": 21.0, "Mg": 70.0}, "how_its_cells_were_made": "The learned potential PET-MAD-S 1.6 cooled 6 melts of about 100 atoms (starting temperature 1400 to 1600 K) at 15 to 17 K/ps, with its pressure corrected to DFT's, to 45% of their starting temperature, and then to 300 K in a few ps. VASP, in r²SCAN at one k-point, without spin, then relaxed each glass's atoms and volume at 0 K. So fast a quench leaves more disorder than a real glass has, and the composition may really crystallise or unmix.", "cell": "Number 1 of 6. One cell's values scatter about the glass's.", "atoms_in_the_cell": {"Au": 9, "Cu": 21, "Mg": 70}, "structure": {"method": "A learned potential's quench, relaxed in r²SCAN by VASP.", "cubic_cell_side_angstrom": 12.384, "positions_angstrom": {"Au": [[2.8, 11.95, 12.03], [7.43, 0.25, 10.4], [10.87, 9.46, 9.03], [6.17, 3.59, 6.64], [11.54, 3.01, 4.23], [8.73, 7.08, 0.09], [8.16, 1.49, 7.09], [4.43, 7.48, 6.45], [2.75, 9.54, 10.2]], "Cu": [[1.17, 9.98, 8.1], [1.71, 4.1, 3.87], [5.55, 8.53, 2.59], [5.04, 0.74, 2.15], [7.61, 11.47, 5.61], [9.9, 12.07, 5.88], [3.12, 2.34, 2.77], [1.25, 1.25, 10.64], [11.54, 1.4, 9.5], [3.43, 2.42, 10.04], [2.66, 5.76, 5.65], [7.44, 1.78, 2.49], [3.07, 8.07, 2.05], [8.8, 12.22, 3.34], [2.02, 3.62, 6.36], [3.88, 0.55, 4.35], [0.69, 2.08, 2.35], [9.06, 7.43, 5.63], [5.05, 11.37, 5.72], [1.34, 5.6, 8.01], [11.37, 7.71, 4.76]], "Mg": [[6.3, 1.32, 4.92], [7.45, 12.11, 0.77], [10.85, 8.87, 11.73], [0.27, 0.04, 7.58], [7.84, 7.18, 3.24], [6.33, 11.12, 3.32], [0.46, 9.53, 3.33], [11.68, 10.04, 6.21], [6.51, 9.03, 5.3], [9.1, 2.09, 4.62], [0.2, 0.24, 0.57], [6.71, 6.15, 5.93], [2.34, 12.14, 2.46], [9.1, 7.24, 9.4], [4.51, 6.5, 3.82], [11.58, 2.9, 11.67], [4.17, 3.6, 4.8], [2.49, 2.34, 0.26], [1.52, 9.78, 0.46], [12.36, 5.07, 5.83], [1.5, 1.66, 4.91], [5.34, 10.49, 10.56], [4.81, 4.48, 11.19], [5.38, 3.24, 1.6], [9.45, 9.78, 4.2], [10.94, 2.26, 6.88], [0.64, 7.76, 9.79], [10.35, 10.84, 1.57], [3.69, 9.39, 4.25], [9.95, 5.3, 4.28], [0.26, 11.11, 10.33], [0.94, 7.02, 0.61], [4.5, 10.42, 1.12], [10.17, 1.76, 1.86], [1.74, 4.87, 10.7], [3.82, 4.34, 8.03], [7.05, 4.14, 3.86], [12.13, 4.52, 1.96], [9.75, 12.05, 8.48], [8.82, 4.47, 7.15], [3.85, 9.88, 7.61], [10.01, 0.15, 11.4], [1.25, 2.74, 8.56], [8.35, 10.04, 10.39], [2.13, 11.28, 5.7], [3.68, 7.62, 11.97], [6.36, 8.46, 8.22], [8.18, 4.92, 10.94], [2.98, 5.07, 1.59], [9.14, 2.45, 9.49], [3.04, 12.2, 9.31], [11.32, 4.62, 8.98], [11.02, 5.84, 11.74], [7.74, 2.39, 12.18], [3.51, 7.16, 9.01], [11.2, 7.25, 7.35], [10.68, 7.51, 2.12], [6.1, 2.34, 9.13], [6.05, 6.21, 1.16], [5.07, 1.0, 11.71], [8.9, 9.57, 7.15], [6.4, 5.49, 8.73], [3.92, 1.44, 6.93], [1.24, 6.72, 3.57], [1.57, 8.01, 6.35], [6.49, 11.75, 7.97], [8.92, 4.63, 1.49], [7.6, 9.24, 1.09], [6.49, 7.53, 10.96], [11.61, 0.05, 3.93]]}}, "density": {"method": "The volume that VASP's r²SCAN gave after the learned potential's quench.", "known_error": "Against 31 measured amorphous metals it was 3% high on average, and its root-mean-square error in a change was 9%.", "g_per_cm3": 4.2}, "resistivity": {"method": "Calculated by the Kubo–Greenwood formula, in r²SCAN without spin, by our plane-wave PAW DFT code, at 500 eV on a shifted 3×3×3 mesh. The formula's delta function is broadened to a half-width of 0.1 eV at 1/e of its height. The conductivity is averaged over the axes. The structure is VASP's relaxed one, with no thermal motion, so the temperature enters only by the Fermi function. Spin–orbit coupling, localisation beyond the cell, and a real sample's impurities, voids and surfaces are left out.", "known_error": "It narrowly missed our bar on 93 measured amorphous metals with under 40% of Mn, Fe and Co. It was about 10% low on average, and the root-mean-square error of the logarithm was 26% (32% among films), against 53% for one constant. By a split made afterwards, the 71 that are based on transition metals give 21% against 28%, with 83% of clearly different pairs in the right order, where our bar is 85%. All ten that measure over 300 µΩ cm came out at 0.4 to 0.7 of that. Only one of the 93 held nitrogen, and none was a boride or phosphide of an early transition metal.", "cautions": ["Some of these results are doubtful; see the notes after them."], "at_300_k_microohm_cm": 54.2, "at_other_broadenings_microohm_cm": {"0.05 eV": 46.1, "0.2 eV": 61.4, "0.4 eV": 73.1}, "notes_on_the_results": {"cautions": ["In this cell, the program found no broadening at which the conductivity is level at 300 K.", "Among the 16 checked alloys that were calculated at under 100 µΩ cm, one constant did nearly as well as this method (27% against 24%), and so good a conductor can need a larger cell."]}}, "density_of_states": {"method": "Our sums over the same levels, in r²SCAN without spin, by our plane-wave PAW DFT code, each broadened by exp(−x²/s²) with s = 0.15 eV, and counting both spins.", "known_error": "It wasn't checked against measurements. A measured Sommerfeld coefficient is larger than the bare one, by the electrons' coupling to vibrations and spins.", "at_the_fermi_level_per_ev_and_atom": 0.29}, "run_times": ["r²SCAN ground state and Kubo–Greenwood sums in our DFT code (100 atoms): 226 s on 16 vCPUs (AMD EPYC)."]}